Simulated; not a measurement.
{"formula": "PuIBrF", "space_group": "R3m", "property": "Bader charges", "method": {"name": "r²SCAN+rVV10, with Bader's analysis of the density", "program": "our DFT code", "known_error": "In our tests on over 100 crystals, our DFT code's and VASP's mean charges of an element differed by 0.01 e in the median, and by about 0.3 e at most, in perchlorates, where our DFT code's match a calculation with all the electrons."}, "notes": ["A Bader charge is not an oxidation state: in a salt it's usually smaller, and in an alloy it also counts how the atoms share the space.", "Our own script averages the atoms' charges, and gives any maximum of the density on a bond between two like atoms of a non-metal or metalloid to those atoms.", "The values leave out spin–orbit coupling.", "The remaining notes are on the crystal's structure and ground state.", "A partly filled 5f shell has several states in r²SCAN, and a calculation can end in one that is up to 0.1 eV per atom above the lowest, with another gap and another ranking of the magnetic orders.", "r²SCAN puts the filled 5f levels of plutonium too high and the empty ones too low, so the real gap may be much wider than r²SCAN's, as it was by 1.5 to 2 eV in our tests of three dioxides.", "r²SCAN+rVV10 can choose the wrong magnetic order, or give one to a crystal that really has none."], "caution": "The crystal's structure or ground state is in some doubt; see the notes after the results.", "structure": {"cell": {"a": 4.16, "c": 22.136}, "sites": [["Pu", "3a", 0, 0, 0], ["I", "3a", 0, 0, 0.2335], ["Br", "3a", 0, 0, 0.4192], ["F", "3a", 0, 0, 0.6663]], "relaxed_in": "r²SCAN+rVV10", "starting_structure": "a calculated one from the Alexandria database"}, "values": {"mean_charges_e": {"Pu": 2.04, "I": -0.57, "Br": -0.65, "F": -0.81}, "mean_basin_volumes_Å3": {"Pu": 19.4, "I": 43.4, "Br": 36.0, "F": 11.4}}, "ground_state": {"method": "r²SCAN+rVV10", "program": "our DFT code", "energy_above_hull_meV_per_atom": 0, "magnetic_order": "ferromagnetic", "kind_of_order_is_decided_in_this_method": false}, "notes_on_the_results": {"notes": ["The remaining notes are on the crystal's structure and ground state.", "The ground state's moments on plutonium are the spins alone, without the orbital moments that spin–orbit coupling brings. The real moments on plutonium, and their order, may be quite different, or they may vanish.", "The magnetic order is undecided, since an order that lay near or below parallel spins in rougher runs has no final run on this structure.", "A distortion to a lower symmetry strains the crystal by up to 0.4% and shifts atoms by up to 0.02 Å, which is averaged out in the structure that is given."]}, "run_times": {"this_property": ["Our DFT code, r²SCAN+rVV10 single point with Bader charges (8 atoms, 216 k-points, spin-polarised): 91 s on 16 vCPUs (Intel Xeon)."]}}